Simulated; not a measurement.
{"formula": "CrCu7", "space_group": "Fm-3m", "property": "magnetic ground state among collinear orders", "method": {"name": "r²SCAN", "program": "dft", "known_error": "On metals of V to Ni other than oxides and halides in our tests, it told rightly whether a magnet has a net moment or is an antiferromagnet in 82 of 96, made strong magnets' net moments 14% too large on average, and gave moments to 13 of 22 that have no magnetic order. Its competing phases and elements may have used any of our builds. Put on one zero, their energies agreed within 0.13 meV per atom in nine of ten, but about one magnetic run in fifty ended in another state."}, "notes": ["The moments are spins alone, and a site's is that within a sphere whose radius is about 0.4 of its atom's shortest bond.", "A label such as Cu2 counts that element's sites, in the structure's order.", "Moments that are too large can reverse the polarisation's sign, as they do in iron.", "r²SCAN puts the magnetic metals Cr, Fe and Co too low in energy beside many of their compounds, so one that has been made can seem unstable, most of all where that element is among its competing phases.", "In our tests r²SCAN made most magnetic metals' net moments too large, a few by over half. A weak moment can be several times too large, and even a large one may not be real."], "caution": "Some of these results are doubtful; see the notes after them.", "structure": {"cell": {"a": 7.26}, "sites": [["Cr", "4a", 0, 0, 0], ["Cu", "4b", 0.5, 0.5, 0.5], ["Cu", "24d", 0, 0.25, 0.25]], "relaxed_in": "r²SCAN", "starting_structure": "a calculated one from the Alexandria database"}, "values": {"magnetic_order": "ferromagnetic", "kind_of_order_is_decided_in_this_method": true, "net_moment_μB_per_formula_unit": 4.24, "magnetisation_T": 0.52, "site_moments_μB": {"Cr": 3.39, "Cu2": 0.09}, "spin_polarisation_at_fermi_level_percent": -30, "list_of_orders": [{"order": "parallel spins", "energy_meV_per_magnetic_atom": 0}, {"order": "spins opposed in 1/4 of the Cr–Cr pairs at 5.13 Å and half at 7.26 Å", "energy_meV_per_magnetic_atom": 60}, {"order": "spins opposed in half of the Cr–Cr pairs at 5.13 Å and all at 7.26 Å", "energy_meV_per_magnetic_atom": 87}, {"order": "spins opposed in 2/3 of the Cr–Cr pairs at 5.13 Å and none at 7.26 Å", "energy_meV_per_magnetic_atom": 160}]}, "ground_state": {"method": "r²SCAN", "program": "dft", "energy_above_hull_meV_per_atom": 88}, "notes_on_the_results": {"notes": ["By their coarse meshes of k-points, the list's energies can be several meV off.", "The polarisation is averaged over about 0.1 eV, and is negative since it favours the minority spin.", "This is the lowest state found from five collinear starts. The list's distances and energies, per Cr, are from rougher runs with fewer k-points, on the structure relaxed from parallel spins. With the two compared states relaxed and with the full k-points, the best other state of short period (spins opposed in half of the pairs at 5.13 Å and all at 7.26 Å) lies 71 meV per Cr higher. An order that turns over less often, as with two layers up and two down, or unevenly, as with one spin in four, lies closer to parallel spins, at +60 meV per Cr in the rougher runs, but isn't counted as the best other state. The list leaves out further states, from +183 up."]}}